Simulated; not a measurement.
{"formula": "CaWO4", "space_group": "I4_1/a", "property": "sound speeds, the Debye temperature, and rough estimates of the thermal conductivity", "method": {"name": "Christoffel's equation for sound, starting from the crystal as relaxed in rVV10", "program": "VASP 6.6.1", "run_in": "rVV10", "by_quantity": ["Debye temperature, longitudinal speed of sound, transverse speed of sound: rVV10, from the elastic constants"], "in_general": "The elastic constants, from strained cells in the ground state's own method, give the speeds and the Debye temperature. Cahill's model gives the conductivity of a glass, and Slack's formula a rough one for the crystal, with no scattering calculated and the anharmonicity guessed from Poisson's ratio. In our test on 51 measured crystals, with r²SCAN's elastic constants, Slack's was typically off by a factor of 2.6, either way. The ground state's own program gives the stresses. Our own scripts fit the elastic constants to them, and apply the published formulas."}, "values": {"longitudinal_sound_speed_of_a_polycrystal_in_km/s": 4.72, "shear_sound_speed_of_a_polycrystal_in_km/s": 2.49, "Debye_mean_of_the_sound_speeds_in_km/s": 2.77, "highest_sound_speed_in_any_direction_in_km/s": 5.24, "lowest_sound_speed_in_any_direction_in_km/s": 2.02, "acoustic_impedance_of_a_polycrystal_in_MRayl": 28.4, "Debye_temperature_from_the_elastic_constants_in_K": 348, "least_lattice_thermal_conductivity_at_300_K_by_Cahill's_model_in_W/(m_K)": 0.88, "lattice_thermal_conductivity_at_300_K_by_Slack's_formula_in_W/(m_K)": 2.9}, "structure": {"origin_choice": 2, "cell": {"a": 5.278, "c": 11.414}, "sites": [["Ca", "4a", 0, 0.25, 0.125], ["W", "4b", 0, 0.25, 0.625], ["O", "16f", 0.1544, 0.0064, 0.7116]], "relaxed_in": "rVV10", "starting_structure": "a measured one from the Crystallography Open Database"}, "notes_on_the_results": {"notes": ["Sound, from the elastic constants by VASP's rVV10: in a polycrystal 4.72 km/s lengthwise and 2.49 in shear, from a bulk modulus of 84.4 GPa, a shear modulus of 37.4 GPa and a density of 6.01 g/cm³. Its acoustic impedance is 28.4 MRayl.", "The three waves' speeds in km/s are 5.02, 2.52 and 2.35 along a; 4.69, 2.35 and 2.35 along c. Over all directions they range from 2.02 to 5.24.", "Debye temperature: 348 K, from a mean speed of 2.77 km/s, which is over the single crystal's directions and weights the slowest waves most.", "Cahill's model gives 0.88 W/(m K) at 300 K for the conductivity that its lattice would have as a glass, which is roughly the least that it could have.", "Slack's formula gives 2.9 W/(m K) at 300 K, for 12 atoms in the primitive cell and a Grüneisen parameter of 1.82, which is only guessed from Poisson's ratio, 0.31. No scattering of phonons was calculated."]}, "run_times": {"this_calculation": ["The learned potential PET-OMat, finite-difference Hessian to precondition DFT's relaxation, 5 runs (12 atoms): 9 to 14 s each on 4 vCPUs (AMD EPYC), summing to 55 s.", "VASP, rVV10 relaxation in a fixed cell for the elastic constants, 5 runs (12 atoms, 128 k-points): from 2.5 min (2 steps) to 18 min (4 steps) on 16 vCPUs, summing to 41 min.", "Together these used 11 vCPU-hours."]}}